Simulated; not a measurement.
{"formula": "ZnTe6O13", "space_group": "R-3", "property": "Bader charges", "method": {"name": "r²SCAN, with Bader's analysis of the density", "program": "our DFT code", "known_error": "In our tests on over 100 crystals, our DFT code's and VASP's mean charges of an element differed by 0.01 e in the median, and by about 0.3 e at most, in perchlorates, where our DFT code's match a calculation with all the electrons."}, "notes": ["A Bader charge is not an oxidation state: in a salt it's usually smaller, and in an alloy it also counts how the atoms share the space.", "Our own script averages the atoms' charges, and gives any maximum of the density on a bond between two like atoms of a non-metal or metalloid to those atoms.", "The values leave out spin–orbit coupling.", "The remaining notes are on the crystal's structure and ground state.", "The gap in r²SCAN is typically 20 to 30% too narrow, by our tests."], "values": {"mean_charges_e": {"Zn": 1.45, "Te": 2.43, "O": -1.23}, "mean_basin_volumes_Å3": {"Zn": 9.2, "Te": 16.5, "O": 13.8}}, "structure": {"cell": {"a": 10.197, "c": 19.157}, "sites": [["Zn", "6c", 0, 0, 0.2419], ["Te", "18f", 0.0624, 0.2329, 0.9088], ["Te", "18f", 0.0826, 0.2377, 0.4041], ["O", "6c", 0, 0, 0.4124], ["O", "18f", -0.0009, 0.7478, 0.4476], ["O", "18f", 0.0521, 0.1946, 0.813], ["O", "18f", 0.0548, 0.183, 0.0704], ["O", "18f", 0.0894, 0.8854, 0.3072]], "relaxed_in": "r²SCAN", "starting_structure": "a measured one from the Crystallography Open Database"}, "ground_state": {"method": "r²SCAN", "program": "our DFT code", "energy_above_hull_meV_per_atom": 8, "magnetic_order": "none"}, "run_times": {"this_property": ["Our DFT code, r²SCAN single point with Bader charges (40 atoms, 81 k-points): 33 s on 16 vCPUs (AMD EPYC)."]}}